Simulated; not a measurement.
{"material": "amorphous Hf₀.₇Lu₀.₃O₁.₈₅ on monolayer MoSe₂", "family": "amorphous insulators on monolayer channels", "design": {"channel": "MoSe2", "host": "Hf", "guest": "Lu", "share": 0.3, "nitrogen": 0}, "what": "one periodic stack of amorphous Hf₀.₇Lu₀.₃O₁.₈₅ and monolayer MoSe₂, with two interfaces", "formula": "Hf28Lu12Mo12H8O78Se24", "method": "A stack is periodic, with one perfect trigonal prismatic sheet of 12 formula units between the two faces of a film of the insulator. The film was melted and quenched alone by the learned potential PET-MAD, with every mass set to 25 u, and four hydrogens on each face, which extra anions balance (two H₂O in an oxide). Restraints kept it within 21 Å, the anions apart, and each hydrogen on an anion near its face. That potential, with D3's dispersion, laid the sheet on the film and set the stack's height. Then r²SCAN+rVV10 relaxed its atoms for up to about eight steps at Γ, and r²SCAN at one other k-point lined up the sheet and the film's middle by the potentials at their atoms. The insulator's edges are medians over 6 cells of the glass alone, which PET-MAD quenched and r²SCAN relaxed. They are from PBE0 with 1/ε∞ of exact exchange, in one snapshot of PET-MAD's zero-point and 300 K vibrations. The sheet is cut from the 2H crystal, as r²SCAN+rVV10 relaxes that. Its edges are the free sheet's in HSE06, each moved as spin–orbit coupling moves r²SCAN's. The code is our DFT code, but for the crystal, the spin–orbit shifts and the glass's ε∞, which are VASP's.", "check_against_measurements": {"summary": "This method failed its check, against 20 barriers for holes by photoemission on MoS₂ and WS₂ of one or more layers. A change of insulator was 1.31 eV off (root mean square), where 0.5 was allowed and predicting no change gives 1.28. The values were 1.0 eV off, and the worst, one each of TiO₂ and ZnO, 2.5 eV. Three changes of channel on silica were 0.95 eV off, against 0.57. Six conduction edges by internal photoemission were from 0.4 eV too low to 1.4 eV too high. These figures are from before hydrogen was tethered to the anions in the melt. The channel's gap, which the barrier for electrons subtracts, is unchecked, as are the density, the permittivity and the bonds.", "properties": {}}, "caveats": ["The barriers rest on the dipoles of the film's faces, which the potential and the assumed amount of hydrogen set, and the standard errors leave that out. The potential feels no long-range field, and nothing keeps a film unpolarised. So a stack's barriers are for the film's middle, between faces whose own can differ by 2 eV. An insulator that is grown on a sheet may meet it quite differently, and its screening of the sheet's gap isn't included.", "A stack has a gap if r²SCAN gives it over 0.3 eV at its one k-point. The others are averaged in, and the mean is unsound if they are the majority.", "By our own rule, a cell is partly crystallised if its cations' strongest Bragg peak is over half a perfect crystal's. Glassy ones have 0.15 to 0.4 of it, and some lie between.", "The hybrid's gaps of these glasses can miss those of real films by about 2 eV either way. Silica's is 9.9 eV against a measured 8.9 (Afanas'ev and Stesmans, 2000).", "The quick quench leaves defects in some films, such as molecules of water, or silicon with under four anions."], "this_stack": {"electron_barrier_ev": 2.178, "hole_barrier_ev": 2.124, "r2scan_gap_at_one_k_point_ev": 1.982}, "mean_of_all_stacks": {"electron_barrier_ev": 2.2, "hole_barrier_ev": 2.101, "percent_with_a_gap": 100.0}, "partly_crystallised": false, "strongest_bragg_peak_of_the_cations": 0.334, "closest_pair_across_without_hydrogen": {"atoms": "Se–O", "angstrom": 2.85}, "hydrogens_on_no_anion": 0, "oxygens_with_two_or_more_hydrogens": 0, "quench_ps": 14.4, "structure_from_learned_potential": {"lattice_angstrom": [[11.46, 0.0, 0.0], [-5.73, 9.924, 0.0], [0.0, 0.0, 22.193]], "sites_fractional": [["Mo", 0.1888, 0.6742, 0.0595], ["Se", 0.8549, 0.3384, 0.9868], ["Se", 0.8554, 0.3401, 0.1358], ["Mo", 0.3557, 0.0066, 0.0594], ["Se", 0.0208, 0.6713, 0.9846], ["Se", 0.0217, 0.6716, 0.1341], ["Mo", 0.1889, 0.1725, 0.0617], ["Se", 0.8531, 0.8396, 0.9868], ["Se", 0.8579, 0.8401, 0.1368], ["Mo", 0.3584, 0.5094, 0.0622], ["Se", 0.0221, 0.1712, 0.9881], ["Se", 0.023, 0.1733, 0.1364], ["Mo", 0.5231, 0.8415, 0.0622], ["Se", 0.1917, 0.5054, 0.9877], ["Se", 0.1888, 0.5097, 0.1345], ["Mo", 0.5246, 0.3407, 0.0613], ["Se", 0.1877, 0.0073, 0.9856], ["Se", 0.1869, 0.0027, 0.1326], ["Mo", 0.6896, 0.6737, 0.063], ["Se", 0.3565, 0.3406, 0.9876], ["Se", 0.3577, 0.3412, 0.1351], ["Mo", 0.8546, 0.0059, 0.0624], ["Se", 0.5255, 0.6762, 0.9891], ["Se", 0.5226, 0.6749, 0.1376], ["Mo", 0.6883, 0.1728, 0.0615], ["Se", 0.3583, 0.8413, 0.9851], ["Se", 0.353, 0.8401, 0.1347], ["Mo", 0.8552, 0.5058, 0.0606], ["Se", 0.5235, 0.1747, 0.9858], ["Se", 0.5206, 0.1723, 0.1352], ["Mo", 0.0206, 0.8375, 0.0597], ["Se", 0.6887, 0.5083, 0.9868], ["Se", 0.69, 0.5057, 0.1368], ["Mo", 0.0218, 0.3392, 0.0616], ["Se", 0.6896, 0.0065, 0.9874], ["Se", 0.6886, 0.0079, 0.137], ["Hf", 0.504, 0.0302, 0.6832], ["Hf", 0.5544, 0.1689, 0.3254], ["Hf", 0.2139, 0.0046, 0.2963], ["O", 0.8872, 0.2228, 0.4213], ["O", 0.3951, 0.9617, 0.6048], ["O", 0.2687, 0.7099, 0.2848], ["O", 0.2377, 0.0963, 0.6032], ["O", 0.0541, 0.8865, 0.6993], ["O", 0.31, 0.7151, 0.8178], ["Lu", 0.9763, 0.9585, 0.4929], ["O", 0.6502, 0.027, 0.6274], ["O", 0.075, 0.4888, 0.857], ["O", 0.1698, 0.7386, 0.5209], ["O", 0.7573, 0.3673, 0.8114], ["O", 0.1789, 0.9983, 0.4717], ["Hf", 0.2262, 0.9342, 0.5487], ["Hf", 0.2433, 0.5307, 0.3087], ["O", 0.1497, 0.3762, 0.5597], ["O", 0.5633, 0.5776, 0.5566], ["O", 0.6339, 0.8148, 0.4196], ["O", 0.2619, 0.6516, 0.6331], ["O", 0.4106, 0.0826, 0.5102], ["O", 0.1037, 0.6756, 0.726], ["O", 0.9747, 0.4433, 0.5046], ["O", 0.6841, 0.1805, 0.7217], ["Lu", 0.6457, 0.359, 0.7261], ["Hf", 0.9509, 0.6934, 0.6624], ["Hf", 0.5422, 0.6493, 0.3644], ["O", 0.375, 0.6742, 0.3819], ["O", 0.0533, 0.0003, 0.3333], ["O", 0.9504, 0.1864, 0.3048], ["O", 0.3288, 0.9198, 0.7382], ["O", 0.9081, 0.7635, 0.4405], ["Hf", 0.3553, 0.447, 0.5343], ["Hf", 0.4054, 0.9163, 0.8219], ["O", 0.6362, 0.2281, 0.5555], ["O", 0.4884, 0.9263, 0.4527], ["O", 0.1305, 0.3838, 0.37], ["Hf", 0.1127, 0.8921, 0.7901], ["O", 0.2967, 0.588, 0.5091], ["Lu", 0.8506, 0.1674, 0.6726], ["Hf", 0.1413, 0.5618, 0.5644], ["O", 0.513, 0.8737, 0.7392], ["Lu", 0.873, 0.8158, 0.3521], ["Lu", 0.9514, 0.5447, 0.7917], ["O", 0.2659, 0.1445, 0.2397], ["O", 0.8401, 0.9598, 0.6748], ["O", 0.8024, 0.0437, 0.7746], ["O", 0.7538, 0.2922, 0.3117], ["O", 0.5524, 0.3331, 0.2854], ["O", 0.5289, 0.83, 0.551], ["O", 0.8876, 0.2906, 0.5965], ["Hf", 0.4589, 0.7408, 0.4741], ["Lu", 0.3707, 0.8572, 0.3558], ["O", 0.4733, 0.1865, 0.6815], ["O", 0.0522, 0.0194, 0.8091], ["O", 0.5167, 0.4477, 0.7233], ["O", 0.0324, 0.8692, 0.5773], ["O", 0.8761, 0.6545, 0.2992], ["Hf", 0.7636, 0.1971, 0.8083], ["Lu", 0.4556, 0.2401, 0.5893], ["Hf", 0.052, 0.0248, 0.6389], ["O", 0.9747, 0.7258, 0.8238], ["O", 0.9519, 0.075, 0.5733], ["Hf", 0.8034, 0.4071, 0.5665], ["O", 0.0773, 0.1816, 0.4685], ["Hf", 0.3622, 0.1669, 0.4376], ["O", 0.1464, 0.7571, 0.3778], ["Hf", 0.2653, 0.519, 0.8284], ["O", 0.3511, 0.0393, 0.3664], ["Hf", 0.9647, 0.2454, 0.5185], ["O", 0.8824, 0.9925, 0.4048], ["O", 0.9761, 0.571, 0.6058], ["O", 0.3843, 0.3038, 0.5023], ["O", 0.124, 0.836, 0.2532], ["Hf", 0.0185, 0.167, 0.7884], ["O", 0.6886, 0.7876, 0.304], ["O", 0.6072, 0.0286, 0.3508], ["Lu", 0.7298, 0.469, 0.338], ["O", 0.6633, 0.4206, 0.6247], ["O", 0.2714, 0.2287, 0.3679], ["O", 0.4126, 0.0021, 0.2702], ["Hf", 0.699, 0.6361, 0.4825], ["O", 0.0476, 0.4854, 0.2829], ["Hf", 0.5539, 0.0256, 0.5398], ["O", 0.7454, 0.0732, 0.5067], ["Lu", 0.3027, 0.3654, 0.7109], ["O", 0.7877, 0.5284, 0.5028], ["O", 0.3854, 0.3981, 0.6199], ["O", 0.4274, 0.5552, 0.8688], ["O", 0.7938, 0.7026, 0.6337], ["Hf", 0.0672, 0.1725, 0.3788], ["Hf", 0.5996, 0.562, 0.6458], ["Hf", 0.2913, 0.7131, 0.7158], ["O", 0.9215, 0.2058, 0.8637], ["O", 0.427, 0.5374, 0.298], ["Hf", 0.721, 0.021, 0.4184], ["O", 0.0968, 0.183, 0.6984], ["O", 0.2643, 0.9474, 0.8494], ["O", 0.682, 0.5992, 0.3873], ["O", 0.2042, 0.3252, 0.8051], ["Lu", 0.002, 0.6438, 0.4548], ["O", 0.5857, 0.0635, 0.8434], ["O", 0.5542, 0.2643, 0.4013], ["O", 0.2084, 0.3746, 0.25], ["Hf", 0.6895, 0.8564, 0.7377], ["Hf", 0.0625, 0.6696, 0.3002], ["Hf", 0.9327, 0.3483, 0.3488], ["O", 0.7213, 0.7418, 0.7906], ["O", 0.4895, 0.5713, 0.454], ["O", 0.8322, 0.5479, 0.7182], ["Lu", 0.3668, 0.3281, 0.2797], ["O", 0.9198, 0.506, 0.3805], ["O", 0.9459, 0.2958, 0.751], ["O", 0.7735, 0.8148, 0.5181], ["Lu", 0.7121, 0.8727, 0.5952], ["O", 0.2975, 0.5422, 0.7388], ["O", 0.5886, 0.729, 0.6675], ["H", 0.881, 0.1104, 0.2835], ["H", 0.1151, 0.3077, 0.2439], ["H", 0.676, 0.7654, 0.2617], ["H", 0.4214, 0.9727, 0.2305], ["H", 0.7971, 0.7362, 0.8065], ["H", 0.4952, 0.5303, 0.8732], ["H", 0.0825, 0.5389, 0.8934], ["H", 0.9776, 0.2962, 0.8793]]}, "structure_after_r2scan": {"lattice_angstrom": [[11.46, 0.0, 0.0], [-5.73, 9.924, 0.0], [0.0, 0.0, 22.193]], "sites_fractional": [["Mo", 0.2449, 0.693, 0.0522], ["Se", 0.9089, 0.3584, 0.9816], ["Se", 0.9119, 0.3586, 0.1303], ["Mo", 0.4117, 0.0267, 0.053], ["Se", 0.0761, 0.6913, 0.9784], ["Se", 0.0803, 0.6929, 0.1284], ["Mo", 0.2454, 0.1927, 0.0558], ["Se", 0.9108, 0.859, 0.9791], ["Se", 0.9144, 0.8603, 0.1298], ["Mo", 0.4138, 0.5272, 0.055], ["Se", 0.0795, 0.1918, 0.9801], ["Se", 0.0771, 0.1915, 0.1295], ["Mo", 0.5789, 0.8593, 0.0543], ["Se", 0.2472, 0.5239, 0.9792], ["Se", 0.2454, 0.5291, 0.1279], ["Mo", 0.5789, 0.3598, 0.0562], ["Se", 0.2446, 0.0288, 0.9792], ["Se", 0.2452, 0.0232, 0.128], ["Mo", 0.7464, 0.6934, 0.0555], ["Se", 0.413, 0.3592, 0.9808], ["Se", 0.4114, 0.3601, 0.131], ["Mo", 0.9115, 0.0254, 0.0545], ["Se", 0.581, 0.6932, 0.9802], ["Se", 0.5795, 0.6941, 0.1303], ["Mo", 0.7438, 0.1914, 0.0554], ["Se", 0.4131, 0.8606, 0.9775], ["Se", 0.4102, 0.8588, 0.1277], ["Mo", 0.9116, 0.5259, 0.0553], ["Se", 0.5797, 0.1959, 0.9799], ["Se", 0.5765, 0.1906, 0.1301], ["Mo", 0.0786, 0.859, 0.0534], ["Se", 0.7445, 0.5258, 0.9806], ["Se", 0.7464, 0.5268, 0.1309], ["Mo", 0.078, 0.3586, 0.0546], ["Se", 0.745, 0.0258, 0.9798], ["Se", 0.7447, 0.0248, 0.1299], ["Hf", 0.4874, 0.0225, 0.6848], ["Hf", 0.5352, 0.1614, 0.3267], ["Hf", 0.1949, 0.0003, 0.2959], ["O", 0.872, 0.2171, 0.4212], ["O", 0.3776, 0.9565, 0.6064], ["O", 0.2503, 0.7068, 0.2869], ["O", 0.2205, 0.0885, 0.606], ["O", 0.0366, 0.8767, 0.7012], ["O", 0.302, 0.7085, 0.8205], ["Lu", 0.9579, 0.9536, 0.4954], ["O", 0.6333, 0.0197, 0.6285], ["O", 0.0698, 0.4869, 0.8576], ["O", 0.1505, 0.7315, 0.5235], ["O", 0.746, 0.3579, 0.8135], ["O", 0.161, 0.9938, 0.4739], ["Hf", 0.2083, 0.9285, 0.55], ["Hf", 0.2267, 0.5272, 0.3098], ["O", 0.1311, 0.3695, 0.5611], ["O", 0.5472, 0.5733, 0.5599], ["O", 0.6153, 0.8092, 0.4222], ["O", 0.2429, 0.6433, 0.6361], ["O", 0.3934, 0.078, 0.5117], ["O", 0.089, 0.669, 0.7303], ["O", 0.9564, 0.4372, 0.506], ["O", 0.6691, 0.1698, 0.724], ["Lu", 0.6315, 0.3505, 0.7294], ["Hf", 0.932, 0.6855, 0.6648], ["Hf", 0.5231, 0.643, 0.3676], ["O", 0.3564, 0.668, 0.3837], ["O", 0.0376, 0.9944, 0.3373], ["O", 0.9338, 0.1795, 0.3052], ["O", 0.3134, 0.9111, 0.7408], ["O", 0.8893, 0.7575, 0.4433], ["Hf", 0.3383, 0.4416, 0.5367], ["Hf", 0.3955, 0.9087, 0.8248], ["O", 0.6176, 0.2223, 0.5584], ["O", 0.4669, 0.9195, 0.4551], ["O", 0.1139, 0.378, 0.3698], ["Hf", 0.103, 0.8825, 0.7916], ["O", 0.2796, 0.5834, 0.5128], ["Lu", 0.8359, 0.1591, 0.6715], ["Hf", 0.1226, 0.5544, 0.5671], ["O", 0.5001, 0.8688, 0.7413], ["Lu", 0.8555, 0.8102, 0.3546], ["Lu", 0.9374, 0.5389, 0.7959], ["O", 0.236, 0.1397, 0.2399], ["O", 0.8211, 0.9506, 0.6794], ["O", 0.7898, 0.03, 0.783], ["O", 0.7345, 0.2839, 0.3131], ["O", 0.5321, 0.3252, 0.2878], ["O", 0.5131, 0.8249, 0.5529], ["O", 0.8704, 0.286, 0.5976], ["Hf", 0.4399, 0.7358, 0.4767], ["Lu", 0.3516, 0.8522, 0.3583], ["O", 0.4581, 0.179, 0.6843], ["O", 0.0453, 0.0128, 0.8099], ["O", 0.5017, 0.4381, 0.726], ["O", 0.0143, 0.8632, 0.5787], ["O", 0.8565, 0.647, 0.303], ["Hf", 0.7515, 0.187, 0.8101], ["Lu", 0.4365, 0.2321, 0.5919], ["Hf", 0.0347, 0.0161, 0.6415], ["O", 0.964, 0.7207, 0.828], ["O", 0.9323, 0.0685, 0.5773], ["Hf", 0.7847, 0.401, 0.5684], ["O", 0.0583, 0.1755, 0.4703], ["Hf", 0.344, 0.1611, 0.4392], ["O", 0.1264, 0.7499, 0.3802], ["Hf", 0.2644, 0.5152, 0.8318], ["O", 0.3309, 0.0339, 0.3675], ["Hf", 0.946, 0.2409, 0.5191], ["O", 0.8636, 0.9863, 0.4065], ["O", 0.9574, 0.5632, 0.6086], ["O", 0.3672, 0.2987, 0.5044], ["O", 0.1002, 0.83, 0.2549], ["Hf", 0.007, 0.1584, 0.7911], ["O", 0.6702, 0.7822, 0.3075], ["O", 0.5847, 0.0189, 0.3525], ["Lu", 0.7092, 0.4603, 0.3418], ["O", 0.648, 0.414, 0.6283], ["O", 0.2563, 0.2276, 0.3695], ["O", 0.3916, 0.998, 0.2706], ["Hf", 0.6813, 0.6314, 0.4855], ["O", 0.03, 0.4813, 0.2843], ["Hf", 0.5371, 0.0204, 0.5415], ["O", 0.7282, 0.0716, 0.5068], ["Lu", 0.2878, 0.3561, 0.7144], ["O", 0.7693, 0.523, 0.5055], ["O", 0.3692, 0.3915, 0.6224], ["O", 0.4408, 0.5604, 0.8598], ["O", 0.7761, 0.6955, 0.6354], ["Hf", 0.05, 0.1679, 0.3803], ["Hf", 0.5817, 0.5526, 0.6488], ["Hf", 0.2752, 0.7039, 0.719], ["O", 0.9169, 0.2102, 0.8651], ["O", 0.4104, 0.5327, 0.3002], ["Hf", 0.7031, 0.0152, 0.4194], ["O", 0.0842, 0.173, 0.7013], ["O", 0.2536, 0.939, 0.8515], ["O", 0.6612, 0.5907, 0.3908], ["O", 0.1915, 0.319, 0.808], ["Lu", 0.9825, 0.6366, 0.457], ["O", 0.5752, 0.0555, 0.8463], ["O", 0.5372, 0.2565, 0.4036], ["O", 0.1951, 0.3768, 0.248], ["Hf", 0.673, 0.85, 0.7428], ["Hf", 0.0437, 0.6645, 0.3022], ["Hf", 0.9144, 0.3416, 0.3486], ["O", 0.6891, 0.7294, 0.8007], ["O", 0.4701, 0.5659, 0.4575], ["O", 0.8162, 0.5423, 0.7222], ["Lu", 0.348, 0.3233, 0.2802], ["O", 0.9001, 0.4966, 0.383], ["O", 0.9302, 0.2804, 0.7504], ["O", 0.7552, 0.8105, 0.5205], ["Lu", 0.6912, 0.8594, 0.5995], ["O", 0.2829, 0.534, 0.7413], ["O", 0.5721, 0.7183, 0.6733], ["H", 0.8635, 0.1025, 0.2846], ["H", 0.1026, 0.3098, 0.2398], ["H", 0.6557, 0.7602, 0.2652], ["H", 0.4011, 0.9657, 0.2317], ["H", 0.769, 0.7306, 0.816], ["H", 0.5317, 0.6079, 0.8431], ["H", 0.0817, 0.5449, 0.8917], ["H", 0.9739, 0.3054, 0.8752]]}, "definitions": "The barrier for holes is the channel's valence edge less the insulator's, and that for electrons is the insulator's conduction edge less the channel's. By our own rule, the glass's valence edge passes over one filled level for every 20 anions, which in oxides usually puts it 0.2 to 0.7 eV under the highest, and with nitrogen can put it further. Its conduction edge passes over up to as many empty levels that are spread over fewer than ten atoms.", "run_times": ["r²SCAN and HSE06 on the channel in our DFT code, 2 runs (3 to 12 atoms): 10 to 58 s each on 16 vCPUs (AMD EPYC).", "melt, quench and vibrations of the glass with PET-MAD, 6 runs (97 atoms): 1,562 to 2,015 s each on 4 vCPUs (AMD EPYC).", "r²SCAN relaxation of the glass in our DFT code, 6 runs (97 atoms): 125 to 621 s each on 16 vCPUs (AMD EPYC, Intel Xeon).", "levels of the glass in our DFT code, once with HSE06 and twice with dielectric-dependent PBE0, 6 runs (97 atoms): 399 to 731 s each on 16 vCPUs (AMD EPYC, Intel Xeon).", "melt and quench of the film with PET-MAD, 16 runs (126 atoms): 710 to 1,511 s each on 4 vCPUs (AMD EPYC, Intel Xeon).", "relaxation of the sheet on the film with PET-MAD and D3, 16 runs (162 atoms): 271 to 607 s each on 4 vCPUs (AMD EPYC, Intel Xeon).", "r²SCAN+rVV10 relaxation of the stack in our DFT code, 16 runs (162 atoms): 100 to 324 s each on 16 vCPUs (AMD EPYC, Intel Xeon)."]}